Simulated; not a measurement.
{"formula": "CaUBr6", "space_group": "C2/c", "property": "orbital make-up of the electronic states", "method": {"name": "r²SCAN+rVV10, with Löwdin's projections of the states", "program": "our DFT code", "known_error": "In our tests on 61 crystals, our DFT code and VASP agreed within 0.05 eV on a centre and 1 point on a share nine times in ten, but another choice of orbitals often changes a share by 10 to 60% of itself, and typically moves a centre by 0.1 eV, or by 0.3 for an early metal's d and 0.7 for a metal's p."}, "notes": ["Our DFT code projects the states on free atoms' orbitals, made orthogonal by Löwdin's method, and our own script averages over energy, so counts and shares are approximate.", "A shell's centre is the mean energy of the middle 80% of its filled states, over all its element's atoms, and its marks are the means around their 10% and 90% points. Its count includes its share of the bonds, so a formally empty shell has one too.", "Energies are from the valence-band top, and states are counted down to −12 eV, or −17 for U 6d and Br 4p. A shell may have gaps between its marks, so its centre is a mean and needn't be a level. Weight in a distant band can pull a mark far out, and the centre too.", "In reality the 5f states of U are much changed by spin–orbit coupling and by correlation, which are left out, so their figures are only a rough guide.", "The shares of the highest filled and the lowest empty state are means over any states that are degenerate with them. Those within 0.3 eV can differ, since a flatter band nearby can outweigh that state.", "The rest of the states lies in shells that aren't named, such as most elements' outer s, or in no orbital, as between the atoms. Most metals' empty p shells aren't projected on, so their neighbours' counts and shares take in part of that weight.", "The empty d shell of Ca is projected on for the shares, and not for the counts.", "The d shells of Ca and U are wide enough to take in part of the neighbours' states, so their weight in the filled states can be too high.", "These states are calculated without spin–orbit coupling, which would split Br 4p.", "The remaining notes are on the crystal's structure and ground state.", "A partly filled 5f shell has several states in r²SCAN, and a calculation can end in one that is up to 0.1 eV per atom above the lowest, with another gap and another ranking of the magnetic orders.", "The ground state's moments on uranium are the spins alone, without the orbital moments that spin–orbit coupling brings. The real moments on uranium, and their order, may be quite different, or they may vanish.", "r²SCAN puts the filled 5f levels of uranium too high and the empty ones too low, so the real gap may be much wider than r²SCAN's, as it was by 1.5 to 2 eV in our tests of three dioxides.", "With spin–orbit coupling a gap in r²SCAN+rVV10 is usually too narrow, so it needn't be nearer the real one than the gap without.", "r²SCAN+rVV10 can choose the wrong magnetic order, or give one to a crystal that really has none."], "caution": "The crystal's structure or ground state is in some doubt; see the notes after the results.", "structure": {"cell": {"a": 7.174, "b": 12.389, "c": 12.951, "beta": 100.66}, "sites": [["Ca", "4e", 0, 0.0835, 0.25], ["U", "4e", 0, 0.4165, 0.25], ["Br", "8f", 0.1067, 0.2556, 0.1222], ["Br", "8f", 0.1233, 0.425, 0.6259], ["Br", "8f", 0.1393, 0.0791, 0.6242]], "relaxed_in": "r²SCAN+rVV10", "starting_structure": "a guess, made by putting other elements into another crystal's structure, and relaxing or resizing it with learned potentials"}, "values": {"filled_shells": {"U 6d": {"electrons_per_atom": 2.2, "centre_eV": null, "lower_mark_eV": null, "upper_mark_eV": -2.5}, "U 5f": {"electrons_per_atom": 2.8, "centre_eV": -0.78, "lower_mark_eV": -2.4, "upper_mark_eV": 0.0}, "Br 4p": {"electrons_per_atom": 5.4, "centre_eV": -2.56, "lower_mark_eV": -3.6, "upper_mark_eV": -1.7}}, "shares_within_0.3_eV_of_the_valence_band_top_percent": {"U 5f": 89, "Br 4p": 10, "the rest": 1}, "shares_within_0.3_eV_of_the_conduction_band_bottom_percent": {"U 5f": 84, "Br 4p": 13, "Ca 3d": 1, "the rest": 1}, "shares_of_the_highest_filled_state_percent": {"U 5f": 86, "Br 4p": 14}, "shares_of_the_lowest_empty_state_percent": {"U 5f": 87, "Br 4p": 10, "Ca 3d": 2, "the rest": 1}, "other_spins_edge_below_the_valence_band_top_eV": 1.47, "other_spins_edge_above_the_conduction_band_bottom_eV": 0.86, "top_and_bottom_have_opposite_spins": false}, "ground_state": {"method": "r²SCAN+rVV10", "program": "our DFT code", "energy_above_hull_meV_per_atom": 13, "magnetic_order": "ferromagnetic", "kind_of_order_is_decided_in_this_method": false}, "notes_on_the_results": {"notes": ["Part of U 6d lies far down, among the s bands, which pull its lower mark down to −14.8 eV, and can pull its centre too, which comes out at −4.87 eV, so neither is given as a value.", "The remaining notes are on the crystal's structure and ground state.", "The magnetic order is undecided, since the lowest states are too close to rank with confidence."]}, "run_times": {"this_property": ["Our DFT code, r²SCAN+rVV10 single point with density of states, 2 runs (16 atoms, 48 k-points, 405-point k-mesh for the density of states, spin-polarised): 97 s to 2.8 min each on 16 vCPUs.", "Of these, the runs added for the analysis of the shells (methods run: r²SCAN+rVV10) used 45 vCPU-minutes.", "Of these, the runs added for the analysis of the band edges (methods run: r²SCAN+rVV10) used 26 vCPU-minutes.", "A calculation may also rest on runs that weren't added for it."]}}